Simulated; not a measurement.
{"material": "amorphous Be₀.₅Si₀.₅O₁.₂₉N₀.₁₄ on Si", "family": "amorphous insulators on silicon, germanium and other cubic channels", "design": {"channel": "Si", "host": "Be", "guest": "Si", "share": 0.5, "nitrogen": 0.1}, "what": "one periodic stack of amorphous Be₀.₅Si₀.₅O₁.₂₉N₀.₁₄ and Si(001), with two interfaces", "formula": "Be30N10O91Si118", "method": "A stack is periodic, with two abrupt interfaces on Si(001), and has no native oxide, interlayer, hydrogen or fixed charge. The insulator has just enough extra anions to take the electrons of the faces' cut bonds. The insulator was melted and quenched between the faces by the learned potential PET-MAD, with every mass set to 25 u, under restraints that keep the channel whole, its back bonds free of anions, the anions apart and the film unpolarised. Then r²SCAN relaxed it for up to about eight steps at one k-point, with the channel's inner planes held, and lined up the two sides by the potentials at their atoms. The insulator's edges are medians over 6 cells of the glass alone, which PET-MAD quenched and r²SCAN relaxed. They are from PBE0 with 1/ε∞ of exact exchange, in one snapshot of PET-MAD's zero-point and 300 K vibrations. The channel's edges are HSE06's at r²SCAN's lattice, with the valence edge raised as spin–orbit coupling raises r²SCAN's. The code is our DFT code, but for the channel's lattice and spin–orbit shift and the glass's ε∞, which are VASP's.", "check_against_measurements": {"summary": "This method failed its check, against internal photoemission from one group on 12 channels and photoemission from seven groups on silicon. Between channels, a change in the insulator's conduction edge over the channel's valence edge was 0.68 eV off (root mean square), where 0.5 was allowed and predicting no change gives 0.70. A change of insulator was 0.69 eV off for electrons, against 0.64, and 0.87 for holes, against 0.92. Without silica, both were about twice as far off as predicting no change. Against internal photoemission, the conduction edges of insulators other than silica lay 0.5 eV too low on silicon, on average, and 0.5 eV too high on germanium. Barriers for holes were 0.7 eV too high on average, and Al₂O₃'s and HfO₂'s on silicon 0.9 to 2.3 eV too high. Nine of the alloy channels weren't compared, SiGe among them. The channel's gap, which the barrier for electrons subtracts, is unchecked, as are the density, the permittivity and the bonds.", "properties": {}}, "caveats": ["The potential feels no long-range field, and it sets where the ions near the interface end up, and so the interface's dipole. Melting eight pairs again in r²SCAN moved their mean barriers by up to 0.7 eV, and the standard errors leave that out.", "A stack has a gap if r²SCAN gives it over 0.3 eV at its one k-point. The others are averaged in, and the mean is unsound if they are the majority.", "By our own rule, a cell is partly crystallised if its cations' strongest Bragg peak is over half a perfect crystal's. Glassy ones have 0.15 to 0.4 of it, and some lie between.", "The hybrid's gaps of these glasses can miss those of real films by about 2 eV either way. Silica's is 9.9 eV against a measured 8.9 (Afanas'ev and Stesmans, 2000)."], "against_photoemission": "This very pair wasn't compared. In the check's Si₀.₆Hf₀.₄O₂ on Si, the insulator's conduction edge over the channel's valence edge is 0.28 eV above one group's measured value, and the barrier for holes is 1.22 eV above one group's measured value. In the check's SiO₂ on Si, the insulator's conduction edge over the channel's valence edge is 0.11 eV below the median of 3 series of measurements (whose values span 0.2 eV), and the barrier for holes is 1.13 eV above the median of 5 series of measurements (whose values span 0.5 eV). Nitrogen moves the valence edge, and this design may miss by another amount.", "this_stack": {"electron_barrier_ev": 1.673, "hole_barrier_ev": 5.496, "r2scan_gap_at_one_k_point_ev": 1.222}, "mean_of_all_stacks": {"electron_barrier_ev": 2.54, "hole_barrier_ev": 4.624, "percent_with_a_gap": 90.0}, "partly_crystallised": false, "strongest_bragg_peak_of_the_cations": 0.15, "mean_atom_of_the_channel_faces": {"bonds_to_insulator_anions": 2.0, "bonds_to_insulator_cations": 0.0, "bonds_along_the_face": 0.0, "share_with_under_four_bonds": 0.0}, "largest_force_left_ev_angstrom": 0.067, "quench_ps": 13.8, "structure_from_learned_potential": {"lattice_angstrom": [[10.88, 0.0, 0.0], [0.0, 10.88, 0.0], [0.0, 0.0, 31.988]], "sites_fractional": [["Si", 0.9678, 0.9716, 0.4245], ["Si", 0.2598, 0.2929, 0.426], ["Si", 0.9829, 0.4869, 0.4265], ["Si", 0.2578, 0.7845, 0.4236], ["Si", 0.4839, 0.9749, 0.4294], ["Si", 0.7789, 0.2733, 0.4222], ["Si", 0.4718, 0.4908, 0.4251], ["Si", 0.7731, 0.7557, 0.4258], ["Si", 0.1232, 0.3859, 0.3807], ["Si", 0.3735, 0.13, 0.3896], ["Si", 0.1181, 0.8825, 0.3804], ["Si", 0.3652, 0.6315, 0.3836], ["Si", 0.6228, 0.3801, 0.385], ["Si", 0.8729, 0.1219, 0.3819], ["Si", 0.6255, 0.8702, 0.3856], ["Si", 0.8799, 0.6252, 0.3816], ["Si", 0.0017, 0.2487, 0.3405], ["Si", 0.2518, 0.0084, 0.3417], ["Si", 0.0017, 0.7499, 0.3391], ["Si", 0.2502, 0.5049, 0.339], ["Si", 0.499, 0.2495, 0.3429], ["Si", 0.7458, 0.9971, 0.3407], ["Si", 0.5001, 0.749, 0.3413], ["Si", 0.7486, 0.5012, 0.3407], ["Si", 0.125, 0.125, 0.2976], ["Si", 0.375, 0.375, 0.2976], ["Si", 0.125, 0.625, 0.2976], ["Si", 0.375, 0.875, 0.2976], ["Si", 0.625, 0.125, 0.2976], ["Si", 0.875, 0.375, 0.2976], ["Si", 0.625, 0.625, 0.2976], ["Si", 0.875, 0.875, 0.2976], ["Si", 0.0, 0.0, 0.2551], ["Si", 0.25, 0.25, 0.2551], ["Si", 0.0, 0.5, 0.2551], ["Si", 0.25, 0.75, 0.2551], ["Si", 0.5, 0.0, 0.2551], ["Si", 0.75, 0.25, 0.2551], ["Si", 0.5, 0.5, 0.2551], ["Si", 0.75, 0.75, 0.2551], ["Si", 0.125, 0.375, 0.2126], ["Si", 0.375, 0.125, 0.2126], ["Si", 0.125, 0.875, 0.2126], ["Si", 0.375, 0.625, 0.2126], ["Si", 0.625, 0.375, 0.2126], ["Si", 0.875, 0.125, 0.2126], ["Si", 0.625, 0.875, 0.2126], ["Si", 0.875, 0.625, 0.2126], ["Si", 0.0, 0.25, 0.1701], ["Si", 0.25, 0.0, 0.1701], ["Si", 0.0, 0.75, 0.1701], ["Si", 0.25, 0.5, 0.1701], ["Si", 0.5, 0.25, 0.1701], ["Si", 0.75, 0.0, 0.1701], ["Si", 0.5, 0.75, 0.1701], ["Si", 0.75, 0.5, 0.1701], ["Si", 0.125, 0.125, 0.1275], ["Si", 0.375, 0.375, 0.1275], ["Si", 0.125, 0.625, 0.1275], ["Si", 0.375, 0.875, 0.1275], ["Si", 0.625, 0.125, 0.1275], ["Si", 0.875, 0.375, 0.1275], ["Si", 0.625, 0.625, 0.1275], ["Si", 0.875, 0.875, 0.1275], ["Si", 0.998, 0.0045, 0.0847], ["Si", 0.2534, 0.2452, 0.0847], ["Si", 0.0089, 0.4919, 0.0843], ["Si", 0.2462, 0.7561, 0.0828], ["Si", 0.5043, 0.9984, 0.0851], ["Si", 0.7439, 0.2534, 0.0859], ["Si", 0.493, 0.5112, 0.0846], ["Si", 0.7569, 0.7403, 0.085], ["Si", 0.1201, 0.3521, 0.0401], ["Si", 0.3965, 0.14, 0.0426], ["Si", 0.1372, 0.9012, 0.0398], ["Si", 0.3611, 0.6243, 0.0382], ["Si", 0.6324, 0.3956, 0.0456], ["Si", 0.8524, 0.1139, 0.0445], ["Si", 0.6219, 0.8596, 0.0454], ["Si", 0.8958, 0.6249, 0.0419], ["Si", 0.9616, 0.2393, 0.0004], ["Si", 0.2982, 0.0105, 0.996], ["Si", 0.9947, 0.7856, 0.0029], ["Si", 0.2565, 0.4659, 0.9983], ["Si", 0.496, 0.2972, 0.0022], ["Si", 0.7524, 0.9624, 0.0006], ["Si", 0.476, 0.7722, 0.0002], ["Si", 0.7888, 0.4771, 0.0022], ["O", 0.8942, 0.5862, 0.5421], ["Si", 0.9715, 0.7256, 0.7105], ["O", 0.2551, 0.806, 0.5861], ["N", 0.2676, 0.9622, 0.6996], ["O", 0.7436, 0.2115, 0.4665], ["O", 0.311, 0.0569, 0.7712], ["Si", 0.3113, 0.0379, 0.6532], ["O", 0.1213, 0.6715, 0.5359], ["Si", 0.929, 0.0867, 0.9158], ["O", 0.431, 0.2026, 0.5928], ["O", 0.0169, 0.8958, 0.6041], ["Be", 0.5499, 0.2737, 0.915], ["Be", 0.2565, 0.4593, 0.7281], ["Si", 0.9557, 0.5043, 0.7784], ["O", 0.9043, 0.1643, 0.802], ["Be", 0.3972, 0.2711, 0.696], ["Si", 0.7586, 0.1334, 0.7956], ["Be", 0.2018, 0.0483, 0.7403], ["Be", 0.6596, 0.5166, 0.7754], ["Be", 0.4802, 0.0743, 0.597], ["O", 0.827, 0.0715, 0.6082], ["O", 0.4256, 0.2424, 0.8103], ["Be", 0.7837, 0.6519, 0.5607], ["O", 0.0713, 0.7523, 0.8821], ["O", 0.0213, 0.5381, 0.4725], ["O", 0.6372, 0.635, 0.5386], ["O", 0.2994, 0.396, 0.604], ["Be", 0.6803, 0.908, 0.8332], ["O", 0.6697, 0.4852, 0.6814], ["Be", 0.7843, 0.5466, 0.833], ["Be", 0.5108, 0.6763, 0.5602], ["O", 0.198, 0.7213, 0.8164], ["Si", 0.6679, 0.0547, 0.9096], ["Si", 0.1056, 0.6505, 0.8473], ["O", 0.4824, 0.547, 0.6299], ["N", 0.6908, 0.9724, 0.9531], ["O", 0.3124, 0.1843, 0.666], ["Be", 0.175, 0.4538, 0.5876], ["O", 0.1893, 0.4911, 0.9532], ["O", 0.6349, 0.5764, 0.8275], ["N", 0.8319, 0.7031, 0.6837], ["O", 0.8843, 0.3757, 0.4327], ["O", 0.6676, 0.1998, 0.8258], ["O", 0.7716, 0.4938, 0.8775], ["O", 0.5628, 0.4143, 0.772], ["O", 0.7928, 0.1427, 0.9033], ["Si", 0.6943, 0.2792, 0.5092], ["O", 0.0158, 0.3639, 0.7711], ["Si", 0.1735, 0.3017, 0.5176], ["O", 0.7313, 0.1634, 0.7468], ["O", 0.9784, 0.8591, 0.7337], ["Be", 0.3923, 0.9867, 0.7376], ["O", 0.5045, 0.4089, 0.5625], ["O", 0.3762, 0.3799, 0.9883], ["N", 0.5497, 0.9735, 0.7271], ["O", 0.3008, 0.7755, 0.7455], ["Be", 0.9593, 0.7959, 0.9125], ["O", 0.5921, 0.8188, 0.8082], ["O", 0.6912, 0.9344, 0.8781], ["O", 0.7052, 0.9164, 0.6539], ["O", 0.3086, 0.0715, 0.9476], ["O", 0.6126, 0.7131, 0.6668], ["O", 0.7775, 0.7419, 0.598], ["Si", 0.3885, 0.0587, 0.904], ["O", 0.3191, 0.2878, 0.5268], ["O", 0.7518, 0.5309, 0.9566], ["O", 0.572, 0.2725, 0.9605], ["O", 0.3813, 0.8875, 0.9933], ["Be", 0.9722, 0.9947, 0.7225], ["O", 0.2218, 0.4894, 0.6835], ["Si", 0.0286, 0.5517, 0.5239], ["Be", 0.484, 0.6903, 0.6391], ["O", 0.5377, 0.9954, 0.4747], ["Si", 0.1548, 0.9113, 0.5876], ["Be", 0.147, 0.7875, 0.5094], ["O", 0.9831, 0.1584, 0.9572], ["O", 0.3717, 0.8763, 0.4333], ["O", 0.6948, 0.4279, 0.4974], ["O", 0.8103, 0.4845, 0.7902], ["N", 0.5592, 0.2068, 0.5191], ["O", 0.1868, 0.765, 0.4665], ["Be", 0.6207, 0.9096, 0.7687], ["Si", 0.1504, 0.1954, 0.8689], ["O", 0.5173, 0.5604, 0.4681], ["O", 0.9738, 0.5048, 0.9174], ["O", 0.0288, 0.0321, 0.467], ["O", 0.5015, 0.2115, 0.7298], ["Be", 0.466, 0.8922, 0.5929], ["O", 0.5144, 0.7435, 0.9516], ["N", 0.4527, 0.9823, 0.6378], ["O", 0.2879, 0.1229, 0.8678], ["Be", 0.5506, 0.4485, 0.66], ["O", 0.4889, 0.7011, 0.874], ["Si", 0.4531, 0.2743, 0.5476], ["Si", 0.2025, 0.6145, 0.6592], ["Be", 0.3143, 0.1478, 0.81], ["O", 0.1737, 0.5396, 0.8721], ["N", 0.1107, 0.4257, 0.543], ["N", 0.5284, 0.1306, 0.8954], ["Be", 0.2312, 0.6722, 0.5715], ["O", 0.8735, 0.8713, 0.9976], ["Be", 0.7742, 0.8637, 0.9169], ["Si", 0.2477, 0.8032, 0.6989], ["O", 0.9169, 0.0362, 0.5426], ["O", 0.4124, 0.9151, 0.8955], ["O", 0.8774, 0.3599, 0.9907], ["N", 0.8289, 0.7243, 0.9088], ["O", 0.1492, 0.2107, 0.8164], ["Be", 0.3718, 0.2811, 0.6301], ["O", 0.3303, 0.7138, 0.6651], ["O", 0.8714, 0.864, 0.4413], ["O", 0.5541, 0.36, 0.8767], ["Si", 0.6986, 0.6187, 0.6997], ["Si", 0.7849, 0.0493, 0.6562], ["Be", 0.8372, 0.144, 0.5641], ["Si", 0.41, 0.4897, 0.5896], ["Si", 0.6152, 0.1204, 0.7198], ["Si", 0.4605, 0.3159, 0.7668], ["O", 0.6659, 0.1304, 0.6716], ["Be", 0.9183, 0.9734, 0.5869], ["O", 0.215, 0.0249, 0.614], ["O", 0.1677, 0.2881, 0.4668], ["O", 0.732, 0.6646, 0.4648], ["N", 0.1145, 0.7255, 0.6845], ["O", 0.5023, 0.9907, 0.5594], ["O", 0.3727, 0.6066, 0.5604], ["O", 0.6654, 0.6337, 0.7475], ["O", 0.2282, 0.5421, 0.7644], ["Si", 0.0455, 0.0479, 0.5161], ["Si", 0.0308, 0.2159, 0.7821], ["O", 0.8948, 0.0462, 0.6878], ["Si", 0.286, 0.6661, 0.7804], ["O", 0.7276, 0.9822, 0.7949], ["O", 0.3395, 0.3451, 0.7372], ["Si", 0.6487, 0.5679, 0.4921], ["O", 0.0701, 0.1086, 0.7464], ["O", 0.1068, 0.1726, 0.5324], ["Si", 0.4218, 0.7728, 0.9125], ["Be", 0.5597, 0.9476, 0.6718], ["O", 0.9731, 0.5999, 0.7403], ["Be", 0.5358, 0.0565, 0.5166], ["O", 0.5086, 0.7626, 0.5974], ["O", 0.1444, 0.3194, 0.8959], ["O", 0.7893, 0.2572, 0.547], ["O", 0.1315, 0.9298, 0.5335], ["Si", 0.5329, 0.6897, 0.8266], ["Be", 0.6336, 0.4677, 0.8673], ["Be", 0.1541, 0.744, 0.9238], ["O", 0.4682, 0.3382, 0.6616], ["O", 0.372, 0.386, 0.439], ["O", 0.4238, 0.646, 0.7973], ["O", 0.9922, 0.5811, 0.8218], ["Be", 0.5472, 0.2376, 0.8474], ["O", 0.0358, 0.1122, 0.8805], ["O", 0.9168, 0.9391, 0.9158], ["Si", 0.8352, 0.575, 0.9166], ["Si", 0.1153, 0.462, 0.9106], ["Si", 0.745, 0.7694, 0.6449], ["O", 0.0504, 0.7599, 0.9562], ["O", 0.1728, 0.5864, 0.6101], ["O", 0.2881, 0.7294, 0.9249]]}, "structure_after_r2scan": {"lattice_angstrom": [[10.88, 0.0, 0.0], [0.0, 10.88, 0.0], [0.0, 0.0, 31.988]], "sites_fractional": [["Si", 0.9688, 0.9694, 0.4238], ["Si", 0.2656, 0.2914, 0.4258], ["Si", 0.9866, 0.4852, 0.4264], ["Si", 0.2597, 0.7833, 0.4219], ["Si", 0.4858, 0.9721, 0.4282], ["Si", 0.7819, 0.2743, 0.4223], ["Si", 0.475, 0.4898, 0.425], ["Si", 0.7763, 0.7531, 0.4254], ["Si", 0.1265, 0.3834, 0.3813], ["Si", 0.3766, 0.129, 0.3897], ["Si", 0.1196, 0.8824, 0.3798], ["Si", 0.3673, 0.6295, 0.3836], ["Si", 0.626, 0.3806, 0.3853], ["Si", 0.8741, 0.122, 0.3822], ["Si", 0.6276, 0.8679, 0.3856], ["Si", 0.8837, 0.6238, 0.3817], ["Si", 0.0025, 0.2488, 0.3404], ["Si", 0.2533, 0.0093, 0.3413], ["Si", 0.0022, 0.7502, 0.3387], ["Si", 0.2506, 0.5043, 0.3389], ["Si", 0.5004, 0.2505, 0.3427], ["Si", 0.7467, 0.9967, 0.3407], ["Si", 0.5008, 0.7487, 0.341], ["Si", 0.7503, 0.5018, 0.3405], ["Si", 0.125, 0.125, 0.2976], ["Si", 0.375, 0.375, 0.2976], ["Si", 0.125, 0.625, 0.2976], ["Si", 0.375, 0.875, 0.2976], ["Si", 0.625, 0.125, 0.2976], ["Si", 0.875, 0.375, 0.2976], ["Si", 0.625, 0.625, 0.2976], ["Si", 0.875, 0.875, 0.2976], ["Si", 0.0, 0.0, 0.2551], ["Si", 0.25, 0.25, 0.2551], ["Si", 0.0, 0.5, 0.2551], ["Si", 0.25, 0.75, 0.2551], ["Si", 0.5, 0.0, 0.2551], ["Si", 0.75, 0.25, 0.2551], ["Si", 0.5, 0.5, 0.2551], ["Si", 0.75, 0.75, 0.2551], ["Si", 0.125, 0.375, 0.2126], ["Si", 0.375, 0.125, 0.2126], ["Si", 0.125, 0.875, 0.2126], ["Si", 0.375, 0.625, 0.2126], ["Si", 0.625, 0.375, 0.2126], ["Si", 0.875, 0.125, 0.2126], ["Si", 0.625, 0.875, 0.2126], ["Si", 0.875, 0.625, 0.2126], ["Si", 0.0, 0.25, 0.1701], ["Si", 0.25, 0.0, 0.1701], ["Si", 0.0, 0.75, 0.1701], ["Si", 0.25, 0.5, 0.1701], ["Si", 0.5, 0.25, 0.1701], ["Si", 0.75, 0.0, 0.1701], ["Si", 0.5, 0.75, 0.1701], ["Si", 0.75, 0.5, 0.1701], ["Si", 0.125, 0.125, 0.1275], ["Si", 0.375, 0.375, 0.1275], ["Si", 0.125, 0.625, 0.1275], ["Si", 0.375, 0.875, 0.1275], ["Si", 0.625, 0.125, 0.1275], ["Si", 0.875, 0.375, 0.1275], ["Si", 0.625, 0.625, 0.1275], ["Si", 0.875, 0.875, 0.1275], ["Si", 0.9979, 0.0034, 0.0843], ["Si", 0.2527, 0.2449, 0.0848], ["Si", 0.0081, 0.491, 0.0841], ["Si", 0.2468, 0.7548, 0.0826], ["Si", 0.5038, 0.9969, 0.0852], ["Si", 0.7451, 0.2516, 0.0858], ["Si", 0.4941, 0.5093, 0.0845], ["Si", 0.7564, 0.7396, 0.0848], ["Si", 0.1176, 0.3488, 0.0397], ["Si", 0.3934, 0.1359, 0.0427], ["Si", 0.1341, 0.8967, 0.0391], ["Si", 0.3596, 0.6201, 0.0378], ["Si", 0.6307, 0.3912, 0.0451], ["Si", 0.8501, 0.1099, 0.0437], ["Si", 0.6189, 0.8563, 0.0449], ["Si", 0.8926, 0.6213, 0.0412], ["Si", 0.9592, 0.235, 0.0001], ["Si", 0.2958, 0.0054, 0.9963], ["Si", 0.9908, 0.7814, 0.0024], ["Si", 0.2566, 0.4592, 0.9988], ["Si", 0.4937, 0.2903, 0.0026], ["Si", 0.7492, 0.9574, 0.0003], ["Si", 0.4727, 0.7677, 0.9996], ["Si", 0.7871, 0.4718, 0.0018], ["O", 0.9046, 0.5902, 0.5425], ["Si", 0.9729, 0.7201, 0.7103], ["O", 0.2748, 0.8149, 0.5843], ["N", 0.2649, 0.9614, 0.7001], ["O", 0.7448, 0.2083, 0.4662], ["O", 0.3097, 0.052, 0.7722], ["Si", 0.3101, 0.0375, 0.6539], ["O", 0.1322, 0.674, 0.5361], ["Si", 0.9246, 0.0796, 0.9154], ["O", 0.4383, 0.197, 0.5947], ["O", 0.0271, 0.8858, 0.6027], ["Be", 0.5464, 0.2658, 0.9156], ["Be", 0.2561, 0.4567, 0.7273], ["Si", 0.9563, 0.4996, 0.7782], ["O", 0.9009, 0.16, 0.8016], ["Be", 0.3967, 0.2702, 0.6963], ["Si", 0.7553, 0.1293, 0.7953], ["Be", 0.2009, 0.0451, 0.7411], ["Be", 0.6619, 0.508, 0.7747], ["Be", 0.4743, 0.0621, 0.5962], ["O", 0.8301, 0.0598, 0.6083], ["O", 0.4238, 0.2369, 0.8105], ["Be", 0.7902, 0.6531, 0.5594], ["O", 0.0684, 0.7459, 0.8811], ["O", 0.0293, 0.5388, 0.4724], ["O", 0.645, 0.6319, 0.5385], ["O", 0.305, 0.3954, 0.6041], ["Be", 0.6806, 0.9009, 0.8321], ["O", 0.6786, 0.4777, 0.6786], ["Be", 0.7787, 0.541, 0.8336], ["Be", 0.5202, 0.6762, 0.5592], ["O", 0.206, 0.7148, 0.8181], ["Si", 0.6643, 0.0472, 0.909], ["Si", 0.1097, 0.6433, 0.8477], ["O", 0.491, 0.5428, 0.6285], ["N", 0.6887, 0.9639, 0.9519], ["O", 0.3124, 0.184, 0.6664], ["Be", 0.1821, 0.4552, 0.5877], ["O", 0.1877, 0.4848, 0.9535], ["O", 0.633, 0.5704, 0.8272], ["N", 0.8359, 0.6978, 0.6822], ["O", 0.8864, 0.3762, 0.4354], ["O", 0.6636, 0.1946, 0.8254], ["O", 0.7694, 0.4842, 0.8772], ["O", 0.5652, 0.4058, 0.7717], ["O", 0.789, 0.1354, 0.9019], ["Si", 0.6953, 0.2713, 0.5092], ["O", 0.0137, 0.3583, 0.7699], ["Si", 0.1763, 0.2992, 0.5179], ["O", 0.7273, 0.1613, 0.7466], ["O", 0.9776, 0.8534, 0.7336], ["Be", 0.3902, 0.981, 0.7385], ["O", 0.5075, 0.4021, 0.562], ["O", 0.3753, 0.3736, 0.9868], ["N", 0.5472, 0.9689, 0.7265], ["O", 0.2984, 0.7788, 0.7468], ["Be", 0.9551, 0.7888, 0.9116], ["O", 0.5937, 0.8114, 0.8065], ["O", 0.6864, 0.9278, 0.8768], ["O", 0.7049, 0.9111, 0.6546], ["O", 0.3041, 0.0675, 0.9471], ["O", 0.6182, 0.7061, 0.6658], ["O", 0.7831, 0.7458, 0.5969], ["Si", 0.3854, 0.053, 0.9042], ["O", 0.3189, 0.275, 0.5299], ["O", 0.7494, 0.5249, 0.9559], ["O", 0.5693, 0.2608, 0.9609], ["O", 0.3809, 0.8844, 0.9908], ["Be", 0.9707, 0.9895, 0.7229], ["O", 0.2225, 0.485, 0.6824], ["Si", 0.0376, 0.5532, 0.5234], ["Be", 0.4982, 0.6847, 0.6367], ["O", 0.54, 0.9903, 0.4739], ["Si", 0.1629, 0.9134, 0.5859], ["Be", 0.1529, 0.7875, 0.5079], ["O", 0.9784, 0.1533, 0.9562], ["O", 0.3729, 0.8745, 0.4331], ["O", 0.6959, 0.422, 0.4993], ["O", 0.8114, 0.4805, 0.7911], ["N", 0.561, 0.1974, 0.5202], ["O", 0.1881, 0.765, 0.4652], ["Be", 0.6201, 0.9048, 0.7676], ["Si", 0.1463, 0.1888, 0.8692], ["O", 0.5223, 0.5589, 0.4684], ["O", 0.9725, 0.5, 0.9163], ["O", 0.0308, 0.029, 0.4668], ["O", 0.4976, 0.2053, 0.7297], ["Be", 0.4327, 0.8774, 0.5902], ["O", 0.51, 0.7362, 0.9506], ["N", 0.4469, 0.9754, 0.6381], ["O", 0.2848, 0.1169, 0.867], ["Be", 0.5567, 0.4431, 0.6586], ["O", 0.4831, 0.6975, 0.8721], ["Si", 0.456, 0.2658, 0.5486], ["Si", 0.2072, 0.6133, 0.6596], ["Be", 0.3143, 0.1409, 0.8116], ["O", 0.1748, 0.5313, 0.8725], ["N", 0.1188, 0.4273, 0.5432], ["N", 0.525, 0.1243, 0.8943], ["Be", 0.243, 0.6743, 0.5708], ["O", 0.87, 0.8669, 0.9956], ["Be", 0.7695, 0.8565, 0.9163], ["Si", 0.2464, 0.8021, 0.6997], ["O", 0.9204, 0.0253, 0.5428], ["O", 0.4088, 0.9099, 0.8946], ["O", 0.8753, 0.355, 0.9889], ["N", 0.8251, 0.717, 0.9064], ["O", 0.1443, 0.2069, 0.8167], ["Be", 0.3766, 0.2787, 0.6303], ["O", 0.3314, 0.7122, 0.6668], ["O", 0.8733, 0.8622, 0.4416], ["O", 0.5506, 0.3531, 0.8774], ["Si", 0.7058, 0.6098, 0.6979], ["Si", 0.7843, 0.0439, 0.6562], ["Be", 0.8388, 0.1317, 0.5637], ["Si", 0.416, 0.4866, 0.5885], ["Si", 0.6128, 0.1154, 0.7194], ["Si", 0.4597, 0.3102, 0.7672], ["O", 0.6646, 0.1251, 0.6712], ["Be", 0.9224, 0.9602, 0.5866], ["O", 0.2146, 0.0273, 0.6141], ["O", 0.1746, 0.2856, 0.4674], ["O", 0.7393, 0.6598, 0.465], ["N", 0.1156, 0.7211, 0.685], ["O", 0.4782, 0.9816, 0.5576], ["O", 0.3804, 0.6051, 0.5597], ["O", 0.6699, 0.6221, 0.7456], ["O", 0.2274, 0.5438, 0.7621], ["Si", 0.047, 0.0465, 0.5155], ["Si", 0.028, 0.2113, 0.7822], ["O", 0.8933, 0.0415, 0.6882], ["Si", 0.2877, 0.664, 0.7801], ["O", 0.7254, 0.9779, 0.7939], ["O", 0.3394, 0.3435, 0.7377], ["Si", 0.6546, 0.5629, 0.4917], ["O", 0.0685, 0.1034, 0.7468], ["O", 0.1007, 0.174, 0.5325], ["Si", 0.4179, 0.7676, 0.9117], ["Be", 0.5552, 0.9428, 0.6712], ["O", 0.9692, 0.5931, 0.7393], ["Be", 0.5278, 0.0479, 0.516], ["O", 0.5129, 0.762, 0.5966], ["O", 0.1404, 0.3124, 0.8961], ["O", 0.7913, 0.2456, 0.5468], ["O", 0.1397, 0.932, 0.5329], ["Si", 0.5321, 0.684, 0.8256], ["Be", 0.631, 0.4597, 0.8686], ["Be", 0.1497, 0.741, 0.9234], ["O", 0.47, 0.3372, 0.6625], ["O", 0.3765, 0.3851, 0.4404], ["O", 0.4276, 0.6399, 0.7942], ["O", 0.0011, 0.5754, 0.82], ["Be", 0.5448, 0.2305, 0.8484], ["O", 0.0321, 0.1044, 0.8798], ["O", 0.9132, 0.9318, 0.9141], ["Si", 0.8329, 0.5681, 0.9161], ["Si", 0.1141, 0.4555, 0.9112], ["Si", 0.7484, 0.7666, 0.6441], ["O", 0.0449, 0.756, 0.955], ["O", 0.1836, 0.5903, 0.6097], ["O", 0.2835, 0.7242, 0.9227]]}, "definitions": "The barrier for holes is the channel's valence edge less the insulator's, and that for electrons is the insulator's conduction edge less the channel's. By our own rule, the glass's valence edge passes over one filled level for every 20 anions, which in oxides usually puts it 0.2 to 0.7 eV under the highest, and with nitrogen can put it further. Its conduction edge passes over up to as many empty levels that are spread over fewer than ten atoms.", "run_times": ["r²SCAN and HSE06 on the channel's crystal in our DFT code (8 atoms): 26 s on 16 vCPUs (Intel Xeon).", "melt, quench and vibrations of the glass with PET-MAD, 6 runs (131 atoms): 1,897 to 3,023 s each on 4 vCPUs (AMD EPYC, Intel Xeon).", "r²SCAN relaxation of the glass in our DFT code, 6 runs (131 atoms): 101 to 487 s each on 16 vCPUs (AMD EPYC, Intel Xeon).", "levels of the glass in our DFT code, once with HSE06 and twice with dielectric-dependent PBE0, 6 runs (131 atoms): 268 to 465 s each on 16 vCPUs (AMD EPYC, Intel Xeon).", "melt and quench of the insulator on the channel with PET-MAD, 10 runs (249 atoms): 627 to 3,431 s each on 16 vCPUs (AMD EPYC, Intel Xeon).", "r²SCAN relaxation of the stack in our DFT code, 10 runs (249 atoms): 78 to 271 s each on 16 vCPUs (AMD EPYC, Intel Xeon)."]}